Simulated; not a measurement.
{"formula": "Zr2NbRu", "space_group": "P4/mmm", "property": "orbital make-up of the electronic states", "method": {"name": "r²SCAN, with Löwdin's projections of the states", "program": "our DFT code", "known_error": "In our tests on 61 crystals, our DFT code and VASP agreed within 0.05 eV on a centre and 1 point on a share nine times in ten, but another choice of orbitals often changes a share by 10 to 60% of itself, and typically moves a centre by 0.1 eV, or by 0.3 for an early metal's d and 0.7 for a metal's p."}, "notes": ["Our DFT code projects the states on free atoms' orbitals, made orthogonal by Löwdin's method, and our own script averages over energy, so counts and shares are approximate.", "A shell's centre is the mean energy of the middle 80% of its filled states, over all its element's atoms, and its marks are the means around their 10% and 90% points. Its count includes its share of the bonds, so a formally empty shell has one too.", "Energies are from the Fermi level, and states are counted down to −12 eV, or −17 for Zr 4d and Nb 4d. A shell may have gaps between its marks, so its centre is a mean and needn't be a level. Weight in a distant band can pull a mark far out, and the centre too.", "Densities of states are of both spins, and are converged to about 5%, except beside narrow peaks and in dips. Those at the Fermi level are averaged over about 0.1 eV, so beside a steep edge they take in its tail.", "The rest of the states lies in shells that aren't named, such as most elements' outer s, or in no orbital, as between the atoms. Most metals' empty p shells aren't projected on, so their neighbours' counts and shares take in part of that weight."], "structure": {"cell": {"a": 3.267, "c": 7.061}, "sites": [["Zr", "2g", 0, 0, 0.2702], ["Nb", "1c", 0.5, 0.5, 0], ["Ru", "1d", 0.5, 0.5, 0.5]], "relaxed_in": "r²SCAN", "starting_structure": "a calculated one from the Alexandria database"}, "values": {"filled_shells": {"Zr 4d": {"electrons_per_atom": 3.0, "centre_eV": -2.06, "lower_mark_eV": -3.7, "upper_mark_eV": -0.4}, "Nb 4d": {"electrons_per_atom": 4.3, "centre_eV": -1.47, "lower_mark_eV": -3.1, "upper_mark_eV": -0.3}, "Ru 4d": {"electrons_per_atom": 7.4, "centre_eV": -2.52, "lower_mark_eV": -3.7, "upper_mark_eV": -1.2}}, "states_at_the_fermi_level_per_eV_per_atom": 0.9, "mean_states_per_eV_per_atom_in_ranges_from_the_fermi_level": {"−1.5 to 0 eV": 1.07, "−0.3 to 0 eV": 0.92, "0 to 0.3 eV": 0.89, "0 to 1.5 eV": 0.77}, "shares_at_the_fermi_level_percent": {"Zr 4d": 40, "Nb 4d": 34, "Ru 4d": 11, "the rest": 16}, "states_at_the_fermi_level_per_eV_per_atom_of_its_element": {"Zr 4d": 0.72, "Nb 4d": 1.22, "Ru 4d": 0.38}}, "ground_state": {"method": "r²SCAN", "program": "our DFT code", "energy_above_hull_meV_per_atom": 80, "magnetic_order": "none"}, "notes_on_the_results": {"notes": ["Within 1.5 eV of the Fermi level the density of states, per eV and atom and averaged over about 0.1 eV, is highest (1.23) at −1.00 eV. Within 1.5 eV of the Fermi level it is lowest (0.64) at +0.55 eV."]}, "run_times": {"this_property": ["Our DFT code, r²SCAN single point with density of states (4 atoms, 605 k-points, 4,000-point k-mesh for the density of states): 23 s on 4 vCPUs (AMD EPYC)."]}}